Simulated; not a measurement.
{"formula": "C16H14FeN6S4", "space_group": "P-1", "property": "infrared spectrum", "method": {"name": "r²SCAN+rVV10, from the harmonic vibrations at Γ and the Born charges, with those charges from Berry phases, and with the electronic permittivity in HSE06", "program": "dft", "known_error": "In our tests of r²SCAN on 200 measured infrared and Raman lines of 41 crystals, half of the frequencies were within 1.6% and nine in ten within 7%, soft ones worst, but no intensity was compared with a measurement; none of those tests was on a magnet."}, "notes": ["In our tests HSE06's electronic permittivity was 5% below the measured one in MnO, and 7 to 25% below PBEsol+U's in four oxides.", "By symmetry, the optical modes are 60Ag, seen in Raman spectra alone; and 60Au, seen in infrared spectra alone.", "Only a few kinds of bond are examined in naming a mode's motion, so it may also stretch others.", "The lines are at their harmonic, transverse frequencies. Stability away from Γ wasn't calculated. Intensities are areas, averaged over directions and for a mole of the formula as it's written. A relative one has the largest as 100, and is null where symmetry forbids the line. Only the main shares of the kinetic energy are given.", "Harmonic stretches of bonds to H lie several per cent above the real ones.", "The remaining notes are on the crystal's structure and ground state.", "Without a U, the gap in r²SCAN+rVV10 of a compound with moments on an open d shell can be several times too narrow.", "r²SCAN+rVV10 can choose the wrong magnetic order, or give one to a crystal that really has none."], "caution": "Some of these results are doubtful; see the notes after them.", "values": {"infrared_active_lines": 60, "strongest_line_cm-1": 3331, "its_intensity_km_per_mol": 3337, "total_intensity_km_per_mol": 12269, "highest_polar_longitudinal_frequency_cm-1": 3347, "lines": [{"frequency_cm-1": 53, "symmetry": "Au", "relative_intensity": 0, "raman_active": false, "kinetic_energy": "S 35%, C 32%, Fe 18%"}, {"frequency_cm-1": 53, "symmetry": "Ag", "relative_intensity": null, "raman_active": true, "kinetic_energy": "S 55%, C 31%"}, {"frequency_cm-1": 65, "symmetry": "Au", "relative_intensity": 0, "raman_active": false, "kinetic_energy": "S 62%, Fe 16%"}, {"frequency_cm-1": 67, "symmetry": "Ag", "relative_intensity": null, "raman_active": true, "kinetic_energy": "S 51%, C 24%, N 19%"}, {"frequency_cm-1": 75, "symmetry": "Ag", "relative_intensity": null, "raman_active": true, "kinetic_energy": "C 52%, N 28%"}, {"frequency_cm-1": 76, "symmetry": "Au", "relative_intensity": 0, "raman_active": false, "kinetic_energy": "C 56%, S 17%", "motion": "bends C₁₂H₁₄N₂ groups"}, {"frequency_cm-1": 83, "symmetry": "Ag", "relative_intensity": null, "raman_active": true, "kinetic_energy": "C 60%, H 16%", "motion": "turns C₁₂H₁₄N₂ groups"}, {"frequency_cm-1": 86, "symmetry": "Ag", "relative_intensity": null, "raman_active": true, "kinetic_energy": "S 44%, C 41%"}, {"frequency_cm-1": 86, "symmetry": "Au", "relative_intensity": 0, "raman_active": false, "kinetic_energy": "C 57%"}, {"frequency_cm-1": 90, "symmetry": "Au", "relative_intensity": 0, "raman_active": false, "kinetic_energy": "C 56%, S 20%"}, {"frequency_cm-1": 94, "symmetry": "Ag", "relative_intensity": null, "raman_active": true, "kinetic_energy": "S 51%, C 36%"}, {"frequency_cm-1": 98, "symmetry": "Au", "relative_intensity": 0, "raman_active": false, "kinetic_energy": "C 64%", "motion": "bends C₁₂H₁₄N₂ groups"}, {"frequency_cm-1": 103, "symmetry": "Ag", "relative_intensity": null, "raman_active": true, "kinetic_energy": "C 37%, N 30%, S 27%"}, {"frequency_cm-1": 113, "symmetry": "Au", "relative_intensity": 0, "raman_active": false, "kinetic_energy": "S 56%, C 19%, N 19%"}, {"frequency_cm-1": 119, "symmetry": "Ag", "relative_intensity": null, "raman_active": true, "kinetic_energy": "C 38%, S 36%, N 15%"}, {"frequency_cm-1": 119, "symmetry": "Au", "relative_intensity": 2, "raman_active": false, "kinetic_energy": "S 38%, C 25%, N 22%"}, {"frequency_cm-1": 120, "symmetry": "Au", "relative_intensity": 3, "raman_active": false, "kinetic_energy": "S 32%, C 31%, N 27%"}, {"frequency_cm-1": 133, "symmetry": "Au", "relative_intensity": 0, "raman_active": false, "kinetic_energy": "Fe 33%, C 26%, N 20%"}, {"frequency_cm-1": 138, "symmetry": "Ag", "relative_intensity": null, "raman_active": true, "kinetic_energy": "S 79%", "motion": "shifts SCN groups"}, {"frequency_cm-1": 145, "symmetry": "Ag", "relative_intensity": null, "raman_active": true, "kinetic_energy": "C 44%, N 36%", "motion": "bends C₁₂H₁₄N₂ groups"}, {"frequency_cm-1": 152, "symmetry": "Ag", "relative_intensity": null, "raman_active": true, "kinetic_energy": "S 43%, N 35%, C 22%", "motion": "shifts SCN groups"}, {"frequency_cm-1": 152, "symmetry": "Au", "relative_intensity": 3, "raman_active": false, "kinetic_energy": "S 39%, N 26%, Fe 18%"}, {"frequency_cm-1": 167, "symmetry": "Au", "relative_intensity": 2, "raman_active": false, "kinetic_energy": "N 55%, C 26%, S 16%", "motion": "shifts SCN groups"}, {"frequency_cm-1": 175, "symmetry": "Ag", "relative_intensity": null, "raman_active": true, "kinetic_energy": "N 47%, S 30%, C 22%", "motion": "turns SCN groups"}, {"frequency_cm-1": 191, "symmetry": "Ag", "relative_intensity": null, "raman_active": true, "kinetic_energy": "N 43%, S 28%, C 27%", "motion": "shifts SCN groups"}, {"frequency_cm-1": 193, "symmetry": "Ag", "relative_intensity": null, "raman_active": true, "kinetic_energy": "N 72%, C 20%", "motion": "turns SCN groups"}, {"frequency_cm-1": 206, "symmetry": "Au", "relative_intensity": 5, "raman_active": false, "kinetic_energy": "N 52%, Fe 24%, C 17%"}, {"frequency_cm-1": 223, "symmetry": "Au", "relative_intensity": 2, "raman_active": false, "kinetic_energy": "N 49%, S 26%", "motion": "turns SCN groups"}, {"frequency_cm-1": 241, "symmetry": "Ag", "relative_intensity": null, "raman_active": true, "kinetic_energy": "C 64%, N 21%", "motion": "bends C₁₂H₁₄N₂ groups"}, {"frequency_cm-1": 251, "symmetry": "Au", "relative_intensity": 3, "raman_active": false, "kinetic_energy": "Fe 60%, S 21%", "motion": "stretches Fe–N"}, {"frequency_cm-1": 272, "symmetry": "Ag", "relative_intensity": null, "raman_active": true, "kinetic_energy": "N 57%, C 31%"}, {"frequency_cm-1": 285, "symmetry": "Au", "relative_intensity": 6, "raman_active": false, "kinetic_energy": "Fe 32%, N 31%, C 24%", "motion": "stretches Fe–N"}, {"frequency_cm-1": 291, "symmetry": "Au", "relative_intensity": 2, "raman_active": false, "kinetic_energy": "C 60%, N 18%, H 16%", "motion": "bends C₁₂H₁₄N₂ groups"}, {"frequency_cm-1": 331, "symmetry": "Ag", "relative_intensity": null, "raman_active": true, "kinetic_energy": "C 53%, H 44%", "motion": "bends C₁₂H₁₄N₂ groups"}, {"frequency_cm-1": 382, "symmetry": "Au", "relative_intensity": 0, "raman_active": false, "kinetic_energy": "C 65%, H 33%", "motion": "bends C₁₂H₁₄N₂ groups"}, {"frequency_cm-1": 409, "symmetry": "Ag", "relative_intensity": null, "raman_active": true, "kinetic_energy": "C 71%, H 29%", "motion": "bends C₁₂H₁₄N₂ groups"}, {"frequency_cm-1": 409, "symmetry": "Au", "relative_intensity": 0, "raman_active": false, "kinetic_energy": "C 71%, H 29%", "motion": "bends C₁₂H₁₄N₂ groups"}, {"frequency_cm-1": 458, "symmetry": "Au", "relative_intensity": 0, "raman_active": false, "kinetic_energy": "C 70%, N 26%", "motion": "bends SCN groups"}, {"frequency_cm-1": 468, "symmetry": "Ag", "relative_intensity": null, "raman_active": true, "kinetic_energy": "C 73%, N 22%", "motion": "bends SCN groups"}, {"frequency_cm-1": 473, "symmetry": "Ag", "relative_intensity": null, "raman_active": true, "kinetic_energy": "C 69%, N 25%", "motion": "bends SCN groups"}, {"frequency_cm-1": 478, "symmetry": "Au", "relative_intensity": 0, "raman_active": false, "kinetic_energy": "C 70%, N 25%", "motion": "bends SCN groups"}, {"frequency_cm-1": 488, "symmetry": "Ag", "relative_intensity": null, "raman_active": true, "kinetic_energy": "C 64%, N 20%", "motion": "bends C₁₂H₁₄N₂ groups"}, {"frequency_cm-1": 493, "symmetry": "Au", "relative_intensity": 0, "raman_active": false, "kinetic_energy": "C 72%, N 23%", "motion": "bends SCN groups"}, {"frequency_cm-1": 494, "symmetry": "Ag", "relative_intensity": null, "raman_active": true, "kinetic_energy": "C 69%, N 23%", "motion": "bends SCN groups"}, {"frequency_cm-1": 504, "symmetry": "Ag", "relative_intensity": null, "raman_active": true, "kinetic_energy": "C 67%, N 28%", "motion": "bends SCN groups"}, {"frequency_cm-1": 506, "symmetry": "Au", "relative_intensity": 0, "raman_active": false, "kinetic_energy": "C 67%, N 29%", "motion": "bends SCN groups"}, {"frequency_cm-1": 533, "symmetry": "Au", "relative_intensity": 0, "raman_active": false, "kinetic_energy": "C 68%, N 22%", "motion": "bends C₁₂H₁₄N₂ groups"}, {"frequency_cm-1": 548, "symmetry": "Au", "relative_intensity": 2, "raman_active": false, "kinetic_energy": "C 56%, H 27%, N 17%", "motion": "bends C₁₂H₁₄N₂ groups"}, {"frequency_cm-1": 622, "symmetry": "Ag", "relative_intensity": null, "raman_active": true, "kinetic_energy": "C 63%, N 21%, H 16%", "motion": "bends C₁₂H₁₄N₂ groups"}, {"frequency_cm-1": 658, "symmetry": "Ag", "relative_intensity": null, "raman_active": true, "kinetic_energy": "C 88%", "motion": "bends C₁₂H₁₄N₂ groups"}, {"frequency_cm-1": 659, "symmetry": "Au", "relative_intensity": 0, "raman_active": false, "kinetic_energy": "C 88%", "motion": "bends C₁₂H₁₄N₂ groups"}, {"frequency_cm-1": 745, "symmetry": "Ag", "relative_intensity": null, "raman_active": true, "kinetic_energy": "C 69%, N 15%, H 15%", "motion": "bends C₁₂H₁₄N₂ groups"}, {"frequency_cm-1": 753, "symmetry": "Au", "relative_intensity": 0, "raman_active": false, "kinetic_energy": "C 64%, H 23%", "motion": "bends C₁₂H₁₄N₂ groups"}, {"frequency_cm-1": 778, "symmetry": "Au", "relative_intensity": 0, "raman_active": false, "kinetic_energy": "H 83%, C 17%", "motion": "bends C₁₂H₁₄N₂ groups"}, {"frequency_cm-1": 796, "symmetry": "Ag", "relative_intensity": null, "raman_active": true, "kinetic_energy": "H 68%, C 22%", "motion": "bends C₁₂H₁₄N₂ groups"}, {"frequency_cm-1": 807, "symmetry": "Au", "relative_intensity": 10, "raman_active": false, "kinetic_energy": "H 29%, S 25%, N 25%", "motion": "stretches C–S"}, {"frequency_cm-1": 809, "symmetry": "Au", "relative_intensity": 7, "raman_active": false, "kinetic_energy": "H 46%, C 21%, N 17%", "motion": "bends C₁₂H₁₄N₂ groups"}, {"frequency_cm-1": 809, "symmetry": "Ag", "relative_intensity": null, "raman_active": true, "kinetic_energy": "N 36%, S 35%, C 22%", "motion": "stretches C–S"}, {"frequency_cm-1": 824, "symmetry": "Au", "relative_intensity": 0, "raman_active": false, "kinetic_energy": "C 77%, H 16%", "motion": "stretches C–C"}, {"frequency_cm-1": 848, "symmetry": "Ag", "relative_intensity": null, "raman_active": true, "kinetic_energy": "N 39%, S 37%, C 20%", "motion": "stretches C–S"}, {"frequency_cm-1": 851, "symmetry": "Au", "relative_intensity": 0, "raman_active": false, "kinetic_energy": "N 38%, S 37%, C 21%", "motion": "stretches C–S"}, {"frequency_cm-1": 878, "symmetry": "Ag", "relative_intensity": null, "raman_active": true, "kinetic_energy": "C 49%, H 42%", "motion": "bends C₁₂H₁₄N₂ groups"}, {"frequency_cm-1": 892, "symmetry": "Au", "relative_intensity": 0, "raman_active": false, "kinetic_energy": "H 78%, C 21%", "motion": "bends C₁₂H₁₄N₂ groups"}, {"frequency_cm-1": 893, "symmetry": "Ag", "relative_intensity": null, "raman_active": true, "kinetic_energy": "H 66%, C 33%", "motion": "bends C₁₂H₁₄N₂ groups"}, {"frequency_cm-1": 932, "symmetry": "Ag", "relative_intensity": null, "raman_active": true, "kinetic_energy": "H 60%, C 35%", "motion": "bends C₁₂H₁₄N₂ groups"}, {"frequency_cm-1": 939, "symmetry": "Au", "relative_intensity": 1, "raman_active": false, "kinetic_energy": "H 73%, C 20%", "motion": "bends C₁₂H₁₄N₂ groups"}, {"frequency_cm-1": 991, "symmetry": "Ag", "relative_intensity": null, "raman_active": true, "kinetic_energy": "C 74%, H 25%", "motion": "stretches C–C"}, {"frequency_cm-1": 1006, "symmetry": "Ag", "relative_intensity": null, "raman_active": true, "kinetic_energy": "H 51%, C 48%", "motion": "bends C₁₂H₁₄N₂ groups"}, {"frequency_cm-1": 1010, "symmetry": "Ag", "relative_intensity": null, "raman_active": true, "kinetic_energy": "H 74%, C 25%", "motion": "bends C₁₂H₁₄N₂ groups"}, {"frequency_cm-1": 1010, "symmetry": "Au", "relative_intensity": 0, "raman_active": false, "kinetic_energy": "H 74%, C 25%", "motion": "bends C₁₂H₁₄N₂ groups"}, {"frequency_cm-1": 1030, "symmetry": "Ag", "relative_intensity": null, "raman_active": true, "kinetic_energy": "H 45%, C 38%, N 17%", "motion": "bends C₁₂H₁₄N₂ groups"}, {"frequency_cm-1": 1031, "symmetry": "Au", "relative_intensity": 0, "raman_active": false, "kinetic_energy": "C 51%, N 30%, H 18%", "motion": "bends C₁₂H₁₄N₂ groups"}, {"frequency_cm-1": 1033, "symmetry": "Ag", "relative_intensity": null, "raman_active": true, "kinetic_energy": "H 43%, C 37%, N 20%", "motion": "bends C₁₂H₁₄N₂ groups"}, {"frequency_cm-1": 1033, "symmetry": "Au", "relative_intensity": 0, "raman_active": false, "kinetic_energy": "H 70%, C 24%", "motion": "bends C₁₂H₁₄N₂ groups"}, {"frequency_cm-1": 1081, "symmetry": "Au", "relative_intensity": 0, "raman_active": false, "kinetic_energy": "C 53%, H 43%", "motion": "bends C₁₂H₁₄N₂ groups"}, {"frequency_cm-1": 1081, "symmetry": "Ag", "relative_intensity": null, "raman_active": true, "kinetic_energy": "C 53%, H 43%", "motion": "bends C₁₂H₁₄N₂ groups"}, {"frequency_cm-1": 1100, "symmetry": "Au", "relative_intensity": 1, "raman_active": false, "kinetic_energy": "H 61%, C 32%", "motion": "bends C₁₂H₁₄N₂ groups"}, {"frequency_cm-1": 1120, "symmetry": "Ag", "relative_intensity": null, "raman_active": true, "kinetic_energy": "H 68%, C 27%", "motion": "bends C₁₂H₁₄N₂ groups"}, {"frequency_cm-1": 1172, "symmetry": "Au", "relative_intensity": 0, "raman_active": false, "kinetic_energy": "H 88%", "motion": "bends C₁₂H₁₄N₂ groups"}, {"frequency_cm-1": 1209, "symmetry": "Ag", "relative_intensity": null, "raman_active": true, "kinetic_energy": "H 84%, C 16%", "motion": "bends C₁₂H₁₄N₂ groups"}, {"frequency_cm-1": 1210, "symmetry": "Au", "relative_intensity": 2, "raman_active": false, "kinetic_energy": "H 83%, C 16%", "motion": "bends C₁₂H₁₄N₂ groups"}, {"frequency_cm-1": 1233, "symmetry": "Au", "relative_intensity": 0, "raman_active": false, "kinetic_energy": "C 64%, H 36%"}, {"frequency_cm-1": 1237, "symmetry": "Ag", "relative_intensity": null, "raman_active": true, "kinetic_energy": "C 71%, H 29%", "motion": "stretches C–C"}, {"frequency_cm-1": 1257, "symmetry": "Ag", "relative_intensity": null, "raman_active": true, "kinetic_energy": "H 83%", "motion": "bends C₁₂H₁₄N₂ groups"}, {"frequency_cm-1": 1260, "symmetry": "Au", "relative_intensity": 0, "raman_active": false, "kinetic_energy": "H 85%", "motion": "bends C₁₂H₁₄N₂ groups"}, {"frequency_cm-1": 1284, "symmetry": "Ag", "relative_intensity": null, "raman_active": true, "kinetic_energy": "H 78%, C 22%", "motion": "bends C₁₂H₁₄N₂ groups"}, {"frequency_cm-1": 1286, "symmetry": "Au", "relative_intensity": 0, "raman_active": false, "kinetic_energy": "H 64%, C 36%", "motion": "bends C₁₂H₁₄N₂ groups"}, {"frequency_cm-1": 1337, "symmetry": "Ag", "relative_intensity": null, "raman_active": true, "kinetic_energy": "H 73%, C 27%", "motion": "bends C₁₂H₁₄N₂ groups"}, {"frequency_cm-1": 1355, "symmetry": "Au", "relative_intensity": 2, "raman_active": false, "kinetic_energy": "H 62%, C 37%", "motion": "bends C₁₂H₁₄N₂ groups"}, {"frequency_cm-1": 1361, "symmetry": "Ag", "relative_intensity": null, "raman_active": true, "kinetic_energy": "H 69%, C 30%", "motion": "bends C₁₂H₁₄N₂ groups"}, {"frequency_cm-1": 1390, "symmetry": "Ag", "relative_intensity": null, "raman_active": true, "kinetic_energy": "C 61%, H 24%, N 15%"}, {"frequency_cm-1": 1391, "symmetry": "Au", "relative_intensity": 0, "raman_active": false, "kinetic_energy": "C 63%, H 22%, N 15%"}, {"frequency_cm-1": 1462, "symmetry": "Ag", "relative_intensity": null, "raman_active": true, "kinetic_energy": "H 88%", "motion": "bends C₁₂H₁₄N₂ groups"}, {"frequency_cm-1": 1478, "symmetry": "Au", "relative_intensity": 3, "raman_active": false, "kinetic_energy": "H 90%", "motion": "bends C₁₂H₁₄N₂ groups"}, {"frequency_cm-1": 1525, "symmetry": "Au", "relative_intensity": 8, "raman_active": false, "kinetic_energy": "C 57%, H 38%"}, {"frequency_cm-1": 1526, "symmetry": "Ag", "relative_intensity": null, "raman_active": true, "kinetic_energy": "C 56%, H 39%"}, {"frequency_cm-1": 1529, "symmetry": "Au", "relative_intensity": 9, "raman_active": false, "kinetic_energy": "C 61%, H 38%", "motion": "stretches C–C"}, {"frequency_cm-1": 1531, "symmetry": "Ag", "relative_intensity": null, "raman_active": true, "kinetic_energy": "C 60%, H 38%", "motion": "stretches C–C"}, {"frequency_cm-1": 1620, "symmetry": "Au", "relative_intensity": 8, "raman_active": false, "kinetic_energy": "C 50%, N 30%, H 19%"}, {"frequency_cm-1": 1620, "symmetry": "Ag", "relative_intensity": null, "raman_active": true, "kinetic_energy": "C 50%, N 31%, H 19%"}, {"frequency_cm-1": 1659, "symmetry": "Au", "relative_intensity": 11, "raman_active": false, "kinetic_energy": "C 83%", "motion": "stretches C–C antisymmetrically"}, {"frequency_cm-1": 1665, "symmetry": "Ag", "relative_intensity": null, "raman_active": true, "kinetic_energy": "C 84%", "motion": "stretches C–C antisymmetrically"}, {"frequency_cm-1": 2063, "symmetry": "Au", "relative_intensity": 99, "raman_active": false, "kinetic_energy": "C 61%, N 38%", "motion": "stretches C–N"}, {"frequency_cm-1": 2074, "symmetry": "Ag", "relative_intensity": null, "raman_active": true, "kinetic_energy": "C 61%, N 38%", "motion": "stretches C–N"}, {"frequency_cm-1": 2127, "symmetry": "Au", "relative_intensity": 52, "raman_active": false, "kinetic_energy": "C 60%, N 40%", "motion": "stretches C–N"}, {"frequency_cm-1": 2131, "symmetry": "Ag", "relative_intensity": null, "raman_active": true, "kinetic_energy": "C 60%, N 40%", "motion": "stretches C–N"}, {"frequency_cm-1": 3026, "symmetry": "Ag", "relative_intensity": null, "raman_active": true, "kinetic_energy": "H 95%", "motion": "stretches C–H symmetrically"}, {"frequency_cm-1": 3040, "symmetry": "Au", "relative_intensity": 0, "raman_active": false, "kinetic_energy": "H 95%", "motion": "stretches C–H symmetrically"}, {"frequency_cm-1": 3081, "symmetry": "Ag", "relative_intensity": null, "raman_active": true, "kinetic_energy": "H 91%", "motion": "stretches C–H antisymmetrically"}, {"frequency_cm-1": 3102, "symmetry": "Au", "relative_intensity": 0, "raman_active": false, "kinetic_energy": "H 90%", "motion": "stretches C–H antisymmetrically"}, {"frequency_cm-1": 3147, "symmetry": "Ag", "relative_intensity": null, "raman_active": true, "kinetic_energy": "H 91%", "motion": "stretches C–H"}, {"frequency_cm-1": 3148, "symmetry": "Au", "relative_intensity": 5, "raman_active": false, "kinetic_energy": "H 91%", "motion": "stretches C–H"}, {"frequency_cm-1": 3175, "symmetry": "Au", "relative_intensity": 3, "raman_active": false, "kinetic_energy": "H 91%", "motion": "stretches C–H"}, {"frequency_cm-1": 3175, "symmetry": "Ag", "relative_intensity": null, "raman_active": true, "kinetic_energy": "H 91%", "motion": "stretches C–H"}, {"frequency_cm-1": 3198, "symmetry": "Au", "relative_intensity": 7, "raman_active": false, "kinetic_energy": "H 91%", "motion": "stretches C–H"}, {"frequency_cm-1": 3198, "symmetry": "Ag", "relative_intensity": null, "raman_active": true, "kinetic_energy": "H 91%", "motion": "stretches C–H"}, {"frequency_cm-1": 3202, "symmetry": "Ag", "relative_intensity": null, "raman_active": true, "kinetic_energy": "H 91%", "motion": "stretches C–H"}, {"frequency_cm-1": 3202, "symmetry": "Au", "relative_intensity": 0, "raman_active": false, "kinetic_energy": "H 91%", "motion": "stretches C–H"}, {"frequency_cm-1": 3330, "symmetry": "Ag", "relative_intensity": null, "raman_active": true, "kinetic_energy": "H 93%", "motion": "stretches N–H"}, {"frequency_cm-1": 3331, "symmetry": "Au", "relative_intensity": 100, "raman_active": false, "kinetic_energy": "H 93%", "motion": "stretches N–H"}]}, "structure": {"cell": {"a": 5.664, "b": 9.022, "c": 10.509, "alpha": 105.32, "beta": 102.64, "gamma": 102.81}, "sites": [["Fe", "1a", 0, 0, 0], ["C", "2i", 0.0233, 0.4214, 0.7926], ["C", "2i", 0.039, 0.9062, 0.7002], ["C", "2i", 0.1047, 0.4932, 0.2724], ["C", "2i", 0.3438, 0.801, 0.2887], ["C", "2i", 0.3608, 0.5633, 0.3479], ["C", "2i", 0.4153, 0.81, 0.9802], ["C", "2i", 0.4797, 0.7197, 0.3545], ["C", "2i", 0.498, 0.5243, 0.5761], ["N", "2i", 0.0426, 0.0403, 0.2093], ["N", "2i", 0.0988, 0.7288, 0.2178], ["N", "2i", 0.2527, 0.8648, 0.0012], ["H", "2i", 0.0036, 0.7935, 0.1709], ["H", "2i", 0.0052, 0.3722, 0.2639], ["H", "2i", 0.2211, 0.468, 0.8531], ["H", "2i", 0.3009, 0.4938, 0.5776], ["H", "2i", 0.3222, 0.2208, 0.5875], ["H", "2i", 0.4217, 0.9227, 0.2907], ["H", "2i", 0.4176, 0.3459, 0.3741], ["S", "2i", 0.1503, 0.8308, 0.5779], ["S", "2i", 0.359, 0.2668, 0.0504]], "relaxed_in": "r²SCAN+rVV10", "starting_structure": "a measured one from the Crystallography Open Database"}, "ground_state": {"method": "r²SCAN+rVV10", "program": "dft", "energy_above_hull_meV_per_atom": 221, "magnetic_order": "ferromagnetic", "kind_of_order_is_decided_in_this_method": false}, "notes_on_the_results": {"notes": ["The second strongest line, at 2063 cm⁻¹, is 99% as strong as the strongest, so a small error could make them change places.", "The Born charges, as means over directions and each element's atoms, are 2.41 for Fe, 0.27 for C, −1.05 for N, 0.23 for H and −0.90 for S. A line's dipole needn't follow from the mean Born charges, since their principal values run from 1.33 to 3.52 for Fe, from −0.85 to 3.43 for C, from −3.25 to −0.16 for N, from −0.08 to 1.28 for H and from −1.89 to −0.31 for S.", "The remaining notes are on the crystal's structure and ground state.", "The magnetic order is undecided, since the lowest states are too close to rank with confidence."]}, "run_times": {"this_property": ["r²SCAN+rVV10 finite-difference Γ-point phonons with their ground state (41 atoms, 96 k-points, spin-polarised): 1.8 h on 16 vCPUs (Intel Xeon).", "r²SCAN+rVV10 single point with Berry-phase polarisation, 124 runs (41 atoms, 112 k-points, spin-polarised): 45 s to 4.0 min each on 16 vCPUs, summing to 4.1 h.", "HSE06 single point (41 atoms, 24 k-points, spin-polarised): 2.6 min on 16 vCPUs (Intel Xeon).", "HSE06 DFPT permittivity and Born charges with their ground state (41 atoms, 24 k-points, further k-points of its own for the field's response, spin-polarised): 7.5 min on 32 vCPUs (AMD EPYC).", "Together these used 100 vCPU-hours."]}}